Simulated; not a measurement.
{"material": "amorphous Ga₀.₈Hf₀.₂O₁.₃₇N₀.₁₅ on Si", "family": "amorphous insulators on silicon, germanium and other cubic channels", "design": {"channel": "Si", "host": "Ga", "guest": "Hf", "share": 0.2, "nitrogen": 0.1}, "what": "one cell of amorphous Ga₀.₈Hf₀.₂O₁.₃₇N₀.₁₅", "formula": "Ga37Hf9N7O63", "method": "Quenched from the melt with the learned potential PET-MAD, which also gave the vibrations, and relaxed with its cell in r²SCAN (our DFT code). The gap with vibrations is from one snapshot, so its difference from the gap at rest is noisy. A gap is at Γ. It passes over one filled level for every 20 anions, and up to as many empty ones that are spread over fewer than ten atoms. The optical permittivity is from r²SCAN in VASP.", "check_against_measurements": {"summary": "This method failed its check, against internal photoemission from one group on 12 channels and photoemission from seven groups on silicon. Between channels, a change in the insulator's conduction edge over the channel's valence edge was 0.68 eV off (root mean square), where 0.5 was allowed and predicting no change gives 0.70. A change of insulator was 0.69 eV off for electrons, against 0.64, and 0.87 for holes, against 0.92. Without silica, both were about twice as far off as predicting no change. Against internal photoemission, the conduction edges of insulators other than silica lay 0.5 eV too low on silicon, on average, and 0.5 eV too high on germanium. Barriers for holes were 0.7 eV too high on average, and Al₂O₃'s and HfO₂'s on silicon 0.9 to 2.3 eV too high. Nine of the alloy channels weren't compared, SiGe among them. The channel's gap, which the barrier for electrons subtracts, is unchecked, as are the density, the permittivity and the bonds.", "properties": {}}, "caveats": ["By our own rule, a cell is partly crystallised if its cations' strongest Bragg peak is over half a perfect crystal's. Glassy ones have 0.15 to 0.4 of it, and some lie between.", "The hybrid's gaps of these glasses can miss those of real films by about 2 eV either way. Silica's is 9.9 eV against a measured 8.9 (Afanas'ev and Stesmans, 2000)."], "quench_ps": 14.1, "partly_crystallised": false, "density_g_cm3": 6.032, "optical_permittivity_zz": 3.803, "gap_ev": {"r2scan": 2.636, "hse06": 3.676, "dielectric_dependent_pbe0": 4.529, "dielectric_dependent_pbe0_with_vibrations": 4.266}, "cations": {"Ga": {"anions_around": 4.514, "median_bond_angstrom": 1.904}, "Hf": {"anions_around": 6.222, "median_bond_angstrom": 2.096}}, "largest_force_left_ev_angstrom": 0.049, "structure_from_learned_potential": {"lattice_angstrom": [[11.329, 0.0, 0.0], [0.0, 11.329, 0.0], [0.0, 0.0, 11.329]], "sites_fractional": [["O", 0.2753, 0.2413, 0.3539], ["Ga", 0.2081, 0.7189, 0.7174], ["O", 0.4319, 0.9028, 0.4396], ["O", 0.3502, 0.0536, 0.8799], ["Ga", 0.8467, 0.7265, 0.9575], ["O", 0.1702, 0.1181, 0.6594], ["Hf", 0.9401, 0.5533, 0.7352], ["Hf", 0.0242, 0.0858, 0.5798], ["Ga", 0.8097, 0.9068, 0.4473], ["O", 0.6565, 0.3173, 0.1958], ["O", 0.8535, 0.7688, 0.5257], ["Ga", 0.626, 0.5087, 0.7177], ["O", 0.0998, 0.5383, 0.4697], ["Ga", 0.1495, 0.8967, 0.225], ["O", 0.1566, 0.3741, 0.0669], ["Hf", 0.1504, 0.544, 0.9959], ["Ga", 0.3028, 0.7848, 0.4141], ["Ga", 0.7942, 0.4631, 0.0165], ["N", 0.4767, 0.0866, 0.2106], ["Ga", 0.3972, 0.602, 0.8785], ["O", 0.6864, 0.77, 0.9464], ["O", 0.2761, 0.1598, 0.0808], ["O", 0.2166, 0.7811, 0.5558], ["O", 0.9484, 0.6443, 0.3373], ["O", 0.1587, 0.6936, 0.8969], ["Ga", 0.8502, 0.9115, 0.1653], ["O", 0.2299, 0.6373, 0.1365], ["O", 0.015, 0.9146, 0.6567], ["Ga", 0.1219, 0.8547, 0.9147], ["O", 0.5303, 0.2444, 0.4304], ["O", 0.325, 0.8513, 0.2388], ["Ga", 0.8208, 0.6822, 0.2461], ["O", 0.6012, 0.7366, 0.5011], ["O", 0.6285, 0.4215, 0.977], ["O", 0.455, 0.261, 0.9834], ["O", 0.173, 0.0304, 0.3138], ["O", 0.3992, 0.6599, 0.3775], ["Ga", 0.6955, 0.467, 0.2738], ["Ga", 0.4008, 0.4927, 0.3296], ["N", 0.4908, 0.3835, 0.7188], ["O", 0.8153, 0.4053, 0.3658], ["Ga", 0.2064, 0.0906, 0.8143], ["Ga", 0.4255, 0.0892, 0.0451], ["O", 0.731, 0.3767, 0.7681], ["Ga", 0.4068, 0.8988, 0.8566], ["Ga", 0.843, 0.2769, 0.6944], ["Hf", 0.772, 0.2029, 0.1228], ["O", 0.9984, 0.9579, 0.1889], ["O", 0.7768, 0.8511, 0.2976], ["O", 0.7374, 0.6511, 0.7083], ["O", 0.2046, 0.2536, 0.8558], ["Ga", 0.4625, 0.9388, 0.2754], ["O", 0.2546, 0.8616, 0.7918], ["O", 0.7611, 0.5544, 0.149], ["Ga", 0.2078, 0.1642, 0.2262], ["Ga", 0.0166, 0.3533, 0.1522], ["O", 0.5237, 0.8578, 0.724], ["O", 0.7637, 0.2551, 0.5472], ["O", 0.5555, 0.8036, 0.2154], ["O", 0.6115, 0.1724, 0.7065], ["Ga", 0.5558, 0.806, 0.0484], ["Ga", 0.7259, 0.0581, 0.6753], ["O", 0.0465, 0.6792, 0.6746], ["Ga", 0.6781, 0.0131, 0.9434], ["Ga", 0.5438, 0.8752, 0.5577], ["N", 0.9648, 0.9731, 0.4425], ["N", 0.4166, 0.7469, 0.9686], ["O", 0.1406, 0.7723, 0.3428], ["O", 0.3687, 0.432, 0.4819], ["Hf", 0.592, 0.3126, 0.5683], ["O", 0.0505, 0.1992, 0.2099], ["Hf", 0.1842, 0.3787, 0.4403], ["O", 0.5437, 0.5336, 0.2619], ["Ga", 0.3578, 0.4551, 0.6452], ["Ga", 0.8551, 0.2559, 0.4108], ["N", 0.8787, 0.3282, 0.0621], ["Hf", 0.113, 0.5923, 0.2705], ["O", 0.7179, 0.6206, 0.3616], ["O", 0.2442, 0.4787, 0.3023], ["O", 0.8351, 0.1483, 0.2898], ["Ga", 0.4367, 0.2176, 0.3042], ["O", 0.1869, 0.8748, 0.0643], ["Ga", 0.1249, 0.3516, 0.7572], ["Ga", 0.5594, 0.6871, 0.3422], ["O", 0.2139, 0.3758, 0.6261], ["Ga", 0.5307, 0.3692, 0.0994], ["N", 0.8852, 0.1152, 0.7017], ["Ga", 0.9982, 0.0734, 0.3074], ["O", 0.7816, 0.0203, 0.0728], ["O", 0.3244, 0.4774, 0.955], ["O", 0.7517, 0.9559, 0.8065], ["O", 0.8717, 0.7604, 0.1111], ["Ga", 0.2834, 0.304, 0.9929], ["O", 0.0821, 0.4886, 0.8357], ["O", 0.633, 0.4884, 0.5537], ["Ga", 0.7399, 0.6413, 0.5329], ["O", 0.3217, 0.598, 0.726], ["O", 0.8689, 0.5343, 0.5697], ["O", 0.5474, 0.6101, 0.8163], ["O", 0.6828, 0.1791, 0.9568], ["Hf", 0.5833, 0.2885, 0.849], ["O", 0.075, 0.0122, 0.8779], ["O", 0.009, 0.2328, 0.4703], ["Ga", 0.9333, 0.9687, 0.7968], ["O", 0.0234, 0.5491, 0.1193], ["O", 0.9715, 0.3703, 0.6976], ["Ga", 0.3083, 0.7679, 0.0926], ["O", 0.9498, 0.827, 0.8851], ["O", 0.6833, 0.971, 0.5417], ["O", 0.038, 0.4137, 0.3077], ["Ga", 0.9404, 0.5027, 0.4258], ["O", 0.4173, 0.3552, 0.2103], ["Hf", 0.0332, 0.7969, 0.5234], ["Ga", 0.6324, 0.7501, 0.7905], ["O", 0.8573, 0.5725, 0.9041], ["N", 0.5272, 0.9599, 0.9818]]}, "structure_after_r2scan": {"lattice_angstrom": [[11.555, 0.219, -0.004], [0.219, 11.428, -0.089], [-0.004, -0.089, 11.036]], "sites_fractional": [["O", 0.2656, 0.2458, 0.3492], ["Ga", 0.204, 0.7175, 0.719], ["O", 0.428, 0.9023, 0.4494], ["O", 0.3445, 0.0491, 0.8805], ["Ga", 0.849, 0.7298, 0.951], ["O", 0.1405, 0.1518, 0.6805], ["Hf", 0.9533, 0.5464, 0.7307], ["Hf", 0.0147, 0.0786, 0.5839], ["Ga", 0.8089, 0.9057, 0.4485], ["O", 0.6672, 0.3163, 0.1985], ["O", 0.8542, 0.7699, 0.5309], ["Ga", 0.6285, 0.5068, 0.7123], ["O", 0.0987, 0.5436, 0.4718], ["Ga", 0.1432, 0.8979, 0.2288], ["O", 0.1659, 0.3806, 0.0753], ["Hf", 0.1522, 0.5423, 0.9874], ["Ga", 0.3057, 0.7812, 0.4173], ["Ga", 0.7961, 0.465, 0.0062], ["N", 0.4619, 0.079, 0.2145], ["Ga", 0.4012, 0.6028, 0.8824], ["O", 0.6874, 0.7689, 0.9466], ["O", 0.2774, 0.1649, 0.0815], ["O", 0.213, 0.7768, 0.5544], ["O", 0.9475, 0.6421, 0.3366], ["O", 0.1512, 0.6941, 0.8932], ["Ga", 0.8535, 0.9114, 0.1662], ["O", 0.2223, 0.6432, 0.1304], ["O", 0.0204, 0.9146, 0.6607], ["Ga", 0.1197, 0.8574, 0.9162], ["O", 0.5175, 0.221, 0.4383], ["O", 0.321, 0.8463, 0.2502], ["Ga", 0.8221, 0.6829, 0.2424], ["O", 0.6083, 0.7411, 0.5006], ["O", 0.6288, 0.4231, 0.9828], ["O", 0.4591, 0.2626, 0.9901], ["O", 0.166, 0.0336, 0.317], ["O", 0.4114, 0.6594, 0.3863], ["Ga", 0.7054, 0.4695, 0.2696], ["Ga", 0.4134, 0.4965, 0.3327], ["N", 0.4911, 0.3861, 0.7234], ["O", 0.8295, 0.4035, 0.354], ["Ga", 0.1987, 0.0974, 0.8315], ["Ga", 0.4227, 0.0867, 0.0452], ["O", 0.7314, 0.3779, 0.7741], ["Ga", 0.4019, 0.8951, 0.8568], ["Ga", 0.8399, 0.2812, 0.6893], ["Hf", 0.7828, 0.205, 0.1131], ["O", 0.9964, 0.9601, 0.1872], ["O", 0.7755, 0.8492, 0.2953], ["O", 0.7292, 0.6476, 0.7047], ["O", 0.2151, 0.2579, 0.8623], ["Ga", 0.4544, 0.9362, 0.2835], ["O", 0.2518, 0.8586, 0.7946], ["O", 0.7649, 0.5574, 0.143], ["Ga", 0.1978, 0.1625, 0.2235], ["Ga", 0.0204, 0.3551, 0.1452], ["O", 0.5202, 0.8548, 0.7269], ["O", 0.7536, 0.2578, 0.5432], ["O", 0.552, 0.8038, 0.2193], ["O", 0.6099, 0.1771, 0.7074], ["Ga", 0.5556, 0.8094, 0.0492], ["Ga", 0.723, 0.0622, 0.6757], ["O", 0.0461, 0.678, 0.6738], ["Ga", 0.6755, 0.0119, 0.946], ["Ga", 0.5467, 0.8782, 0.56], ["N", 0.961, 0.963, 0.4406], ["N", 0.4175, 0.7494, 0.9725], ["O", 0.1336, 0.7711, 0.3403], ["O", 0.3831, 0.4288, 0.4841], ["Hf", 0.5806, 0.3098, 0.5653], ["O", 0.0439, 0.1977, 0.1981], ["Hf", 0.2016, 0.3948, 0.4368], ["O", 0.5511, 0.5317, 0.2541], ["Ga", 0.3586, 0.4561, 0.653], ["Ga", 0.8417, 0.2529, 0.4051], ["N", 0.8832, 0.3316, 0.0538], ["Hf", 0.1121, 0.5955, 0.266], ["O", 0.7215, 0.6193, 0.3596], ["O", 0.2569, 0.5016, 0.3087], ["O", 0.8301, 0.1433, 0.2823], ["Ga", 0.4256, 0.2124, 0.3077], ["O", 0.19, 0.879, 0.0661], ["Ga", 0.1263, 0.3249, 0.7416], ["Ga", 0.5648, 0.6869, 0.3424], ["O", 0.2213, 0.3791, 0.6228], ["Ga", 0.5371, 0.3705, 0.1102], ["N", 0.877, 0.1166, 0.6993], ["Ga", 0.9936, 0.0785, 0.3115], ["O", 0.7851, 0.0186, 0.0695], ["O", 0.3278, 0.4822, 0.9577], ["O", 0.7534, 0.9598, 0.8059], ["O", 0.877, 0.7598, 0.1089], ["Ga", 0.2924, 0.3101, 0.9992], ["O", 0.0897, 0.4757, 0.8254], ["O", 0.6299, 0.4796, 0.5461], ["Ga", 0.7475, 0.6466, 0.5324], ["O", 0.3232, 0.6012, 0.7282], ["O", 0.8707, 0.532, 0.5662], ["O", 0.5477, 0.6071, 0.8183], ["O", 0.6833, 0.1776, 0.9573], ["Hf", 0.5838, 0.2935, 0.8539], ["O", 0.0712, 0.016, 0.8836], ["O", 0.9887, 0.2041, 0.4553], ["Ga", 0.9294, 0.9724, 0.8016], ["O", 0.025, 0.5487, 0.1121], ["O", 0.9725, 0.3619, 0.6871], ["Ga", 0.307, 0.7672, 0.0964], ["O", 0.9496, 0.8339, 0.8893], ["O", 0.6803, 0.9712, 0.5423], ["O", 0.0537, 0.414, 0.3059], ["Ga", 0.9475, 0.4981, 0.4215], ["O", 0.4245, 0.355, 0.222], ["Hf", 0.0311, 0.7916, 0.5177], ["Ga", 0.6261, 0.7439, 0.7917], ["O", 0.8637, 0.5748, 0.8961], ["N", 0.5279, 0.9605, 0.98]]}, "run_times": ["r²SCAN and HSE06 on the channel's crystal in our DFT code (8 atoms): 26 s on 16 vCPUs (Intel Xeon).", "melt, quench and vibrations of the glass with PET-MAD, 6 runs (116 atoms): 2,248 to 2,426 s each on 4 vCPUs (AMD EPYC).", "r²SCAN relaxation of the glass in our DFT code, 6 runs (116 atoms): 146 to 1,427 s each on 16 vCPUs (AMD EPYC, Intel Xeon).", "levels of the glass in our DFT code, once with HSE06 and twice with dielectric-dependent PBE0, 6 runs (116 atoms): 472 to 779 s each on 16 vCPUs (AMD EPYC, Intel Xeon).", "melt and quench of the insulator on the channel with PET-MAD, 10 runs (242 atoms): 514 to 1,281 s each on 16 vCPUs (AMD EPYC, Intel Xeon).", "r²SCAN relaxation of the stack in our DFT code, 10 runs (242 atoms): 130 to 338 s each on 16 vCPUs (AMD EPYC, Intel Xeon)."]}